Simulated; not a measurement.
{"formula": "Fe4GeAs3", "space_group": "Pm", "property": "Bader charges", "method": {"name": "r²SCAN, with Bader's analysis of the density", "program": "our DFT code", "known_error": "In our tests on over 100 crystals, our DFT code's and VASP's mean charges of an element differed by 0.01 e in the median, and by about 0.3 e at most, in perchlorates, where our DFT code's match a calculation with all the electrons."}, "notes": ["Sites are numbered by element in the order of the structure's list, and are given only where an element's atoms differ by 0.05 e or more.", "A Bader charge is not an oxidation state: in a salt it's usually smaller, and in an alloy it also counts how the atoms share the space.", "Our own script averages the atoms' charges, and gives any maximum of the density on a bond between two like atoms of a non-metal or metalloid to those atoms.", "Electrons between the atoms, as in an electride, count as an atom's unless the density has a maximum there.", "The remaining notes are on the crystal's structure and ground state.", "r²SCAN puts the magnetic metals Cr, Fe and Co too low in energy beside many of their compounds, so one that has been made can seem unstable, most of all where that element is among its competing phases.", "r²SCAN can give a metal moments that are too large, or that the real one lacks, and can choose the wrong order."], "values": {"mean_charges_e": {"Fe": 0.4, "Ge": -0.13, "As": -0.49}, "charges_of_unlike_sites_e": {"Fe1": 0.42, "Fe2": 0.44, "Fe3": 0.34, "Fe4": 0.39}, "mean_basin_volumes_Å3": {"Fe": 11.0, "Ge": 15.9, "As": 17.3}}, "structure": {"cell": {"a": 5.494, "b": 3.378, "c": 6.017, "beta": 90.03}, "sites": [["Fe", "1a", 0, 0, 0], ["Fe", "1a", 0.4928, 0, 0.8922], ["Fe", "1b", 0.0066, 0.5, 0.386], ["Fe", "1b", 0.5043, 0.5, 0.4933], ["Ge", "1a", 0.8047, 0, 0.6169], ["As", "1a", 0.2989, 0, 0.2772], ["As", "1b", 0.1946, 0.5, 0.7658], ["As", "1b", 0.7055, 0.5, 0.1124]], "relaxed_in": "r²SCAN", "starting_structure": "a calculated one, made by putting other elements into a structure from the Materials Project or the Crystallography Open Database and relaxing it with the learned potential PET-OMat"}, "ground_state": {"method": "r²SCAN", "program": "our DFT code", "energy_above_hull_meV_per_atom": 59, "magnetic_order": "antiferromagnetic"}, "run_times": {"this_property": ["Our DFT code, r²SCAN single point with Bader charges (16 atoms, 396 k-points, spin-polarised): 1.8 min on 16 vCPUs (AMD EPYC)."]}}